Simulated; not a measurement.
{"formula": "Ba2UNpS6", "space_group": "P2_1/c", "property": "electric field gradients and quadrupole couplings", "method": {"name": "r²SCAN+rVV10", "program": "dft", "known_error": "In our tests on 74 crystals, none a known magnet or with a U, 83 quadrupole couplings lay typically 10% from the measured ones, but small ones can be far off, and in four salts with nearly degenerate d orbitals Fe's Mössbauer splittings were mostly 1.6 to 3 times too large."}, "notes": ["The gradients are for atoms at rest. Vzz is the tensor's principal value of largest size. A coupling is the size of eQVzz/h, for the isotope's tabulated quadrupole moment Q (Stone, IAEA, INDC(NDS)-0833, 2021). A site's number counts its element's sites in the structure's order.", "Spin–orbit coupling is left out, which can move the gradients at and beside U and Np. In our tests it moved some heavy elements' by next to nothing, and Bi's in Bi₂Se₃ by over half.", "The gradients are those of the magnetic state, whose order, uneven filling of the orbitals or slight distortion can give a site a gradient or an asymmetry that the structure's symmetry forbids. Where it makes a site's atoms differ, the largest is given. An NQR line leaves out the hyperfine field of that order, which would split it.", "The remaining notes are on the crystal's structure and ground state.", "A partly filled 5f shell has several states in r²SCAN, and a calculation can end in one that is up to 0.1 eV per atom above the lowest, with another gap and another ranking of the magnetic orders.", "The ground state's moments on uranium and neptunium are the spins alone, without the orbital moments that spin–orbit coupling brings. The real moments on uranium and neptunium, and their order, may be quite different, or they may vanish.", "r²SCAN puts the filled 5f levels of uranium and neptunium too high and the empty ones too low, so the real gap may be much wider than r²SCAN's.", "The ground state's two gaps alone don't show whether spin–orbit coupling has inverted the bands.", "With spin–orbit coupling a gap in r²SCAN+rVV10 is usually too narrow, unless the bands are inverted, so it needn't be nearer the real one than the gap without.", "r²SCAN+rVV10 can choose the wrong magnetic order, or give one to a crystal that really has none."], "caution": "Some of these results are doubtful; see the notes after them.", "structure": {"cell": {"a": 7.192, "b": 7.489, "c": 12.602, "beta": 124.76}, "sites": [["Ba", "4e", 0.2337, 0.0639, 0.7507], ["U", "2a", 0, 0, 0], ["Np", "2d", 0.5, 0, 0.5], ["S", "4e", 0.1457, 0.2071, 0.4525], ["S", "4e", 0.2502, 0.6953, 0.455], ["S", "4e", 0.3333, 0.0217, 0.2442]], "relaxed_in": "r²SCAN+rVV10", "starting_structure": "a calculated one from the Alexandria database"}, "values": {"sites": {"Ba": {"Vzz_1e21_V_per_m2": -4.45, "asymmetry": 0.25, "isotope": "137Ba", "quadrupole_coupling_size_MHz": 25.4, "highest_NQR_line_MHz": 12.8}, "U": {"Vzz_1e21_V_per_m2": null}, "Np": {"Vzz_1e21_V_per_m2": null}, "S1": {"Vzz_1e21_V_per_m2": -1.55, "asymmetry": 0.97, "isotope": "33S", "quadrupole_coupling_size_MHz": 2.6, "highest_NQR_line_MHz": 1.49}, "S2": {"Vzz_1e21_V_per_m2": 1.53, "asymmetry": 0.3, "Vzz_axis": "at 88° to its shortest bond (to U)", "isotope": "33S", "quadrupole_coupling_size_MHz": 2.56, "highest_NQR_line_MHz": 1.3}, "S3": {"Vzz_1e21_V_per_m2": -0.69, "asymmetry": 0.76, "Vzz_axis": "towards a neighbouring Np", "isotope": "33S", "quadrupole_coupling_size_MHz": 1.16, "highest_NQR_line_MHz": 0.636}}}, "ground_state": {"method": "r²SCAN+rVV10", "program": "dft", "energy_above_hull_meV_per_atom": 0, "magnetic_order": "ferromagnetic"}, "notes_on_the_results": {"notes": ["In 10²¹ V/m², Vzz comes out as −3.36 (asymmetry 0.25) at U and −5.48 (asymmetry 0.81) at Np. That isn't given as a value, since the f shell may be partly filled, and this calculation can't be relied on for which of its orbitals are filled.", "By Löwdin's projections, S1's p orbital along the axis of Vzz holds 1.57 electrons, and the two across it 1.53 each on average; S2's p orbital along the axis of Vzz holds 1.56 electrons, and the two across it 1.53 each on average; S3's p orbital along the axis of Vzz holds 1.50 electrons, and the two across it 1.55 each on average. These counts move charge from anions to cations, so they compare only between sites with like neighbours, and to about 0.03 electron. In our tests an imbalance of under 0.2 electron followed the gradient poorly.", "Where the asymmetry is near 1, Vzz's sign and axis say little."]}, "run_times": {"this_property": ["r²SCAN+rVV10 single point with electric field gradients (20 atoms, 72 k-points, spin-polarised): 15 min on 16 vCPUs (Intel Xeon).", "r²SCAN+rVV10 single point (20 atoms, 72 k-points, spin-polarised): 8.1 min on 16 vCPUs (AMD EPYC).", "Together these used 6.2 vCPU-hours."]}}